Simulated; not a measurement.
{"conductor": "Ru (hcp)", "boundary": "Σ7 (0001) twist boundary", "disorientation_deg": 21.8, "guest": "Ni", "series": ["The resistance that guests add to the Σ7 (0001) twist boundary of Ru (hcp)", "The resistance that Ni adds to conductors' grain boundaries"], "method": "Landauer transmission at zero bias between two semi-infinite perfect crystals, from plane-wave PAW DFT in our DFT code, in r²SCAN, PBEsol and LAK (the meta-GGA of Lebeda, Aschebrock and Kümmel), all on one structure. The junction's potential comes from a slab of 161 atoms, with about 15 Å or more of each crystal, k-points that span 38 Å or more, a Gaussian smearing of 0.1 eV and no search for lower electronic states. Each crystal's potential comes from a bulk run of its own. The plane waves fade out smoothly around 480 eV in r²SCAN, 360 eV in PBEsol and 570 eV in LAK. The conductance per area, G, is averaged over the electrons' energies at 300 K, with the atoms at rest, and is summed over 675 inequivalent k-points in r²SCAN, which the program refined. With G₁ and G₂ the perfect crystals' ballistic conductances, the specific resistance is 1/G − (1/G₁ + 1/G₂)/2, a formula that takes the arriving electrons' directions to be randomised. 1 fΩ m² is 10⁻¹⁵ Ω m². Those sizes and methods are of the cell with 2.26 guests per nm². The clean boundary has the same cutoffs, in its own repeat.", "structure_found_by": "The clean boundary is flat, ordered and at 0 K. 5,149 trials on interatomic potentials, ranked by the learned potential PET-MAD, proposed its forms. r²SCAN relaxed the best in a periodic bicrystal, whose boundaries are about 13 Å apart, and this is the lowest that ended soundly, or the simplest that ties with it. It was then set between two perfect crystals at r²SCAN's lattice, which were held at the offset of that bicrystal's grains, and r²SCAN relaxed the 17 Å between them again, in a slab with about 7 Å or more of each. At 0.75 guests per nm², a learned potential proposed the guest's sites, r²SCAN relaxed 6 of them, and the lowest sound one was taken. Each denser cell starts from that site in a smaller repeat, with no new search, so it needn't be the lowest form at its coverage, and whether it would form wasn't calculated. Every cell was relaxed as a bicrystal with guests at one of its two boundaries, whose grains could part and slide, and then between perfect crystals as the clean one was. The guests are an ordered array, and not a random one. The dilute guest had no moment over 0.1 μB, so no cell has spin.", "tests": "On 15 ordered grain boundaries in 11 conductors, 25 Å of each crystal in the slab changed the resistance by at most 0.5%. Relaxing a region about 10 Å thicker around each of those boundaries changed its resistance by at most 2%. As a second code, SIESTA with TBtrans repeated 200 of our smaller ordered boundaries in PBEsol, on the same structures and by the same formula. Of those, 95 had a guest, and 183 were drawn at random. It gave no result on 2 more. Our DFT code's whole resistance differed from SIESTA's by a median 1.3%, and by at most 20%. In seven null tests, in which the guest was the host's own atom in a shaken supercell, the resistance came within 1.5% of the clean boundary's, and our margin for a real change is twice that. Without the refined run, what the guests add in the main method moved by a median 0.2% of the clean boundary's resistance, and by at most 3%, in 51 cells of 19 cases. A null test at copper's coherent twin was then 3.6% off, so without that run the margin is 7% at a boundary that reflects under a tenth.", "lab_check": "We found no usable measurement of what a known amount of an impurity adds to a boundary's resistance. On elemental metals' clean boundaries this method missed its lab check, as in earlier studies, since real polycrystals resisted up to several times as much.", "the_dilute_site": {"about": "In r²SCAN, PBEsol and RPBE, on r²SCAN's structures, scaled to each method's lattice, at a fixed length and at 0 K. A negative energy favours the boundary over the guest's lowest site in the bulk. In 20 tests, twice the area moved such an energy by about 0.04 eV on average (3 to 6% of the mean size), and by 0.2 eV at most. The lab check above isn't of these energies.", "sort": "in place of Ru", "distance_from_the_boundary's_plane_A": 1.23, "segregation_energy_eV": {"r²SCAN": -0.38, "PBEsol": -0.39, "RPBE": -0.36}}, "by_coverage": [{"guests_per_nm2": 0.75, "guests'_spacing_along_their_rows_and_between_those_A": [12.4, 10.8], "doubts": ["Some of these results are doubtful; see the notes after them."], "results": {"r²SCAN": {"specific_resistance_fOhm_m2": 0.62, "conductance_per_fOhm_m2": 0.8243, "perfect_crystal's_ballistic_conductance_per_fOhm_m2": 1.69, "percent_of_channels_reflected": 51.1, "percent_that_must_reflect_for_want_of_a_channel_at_the_same_wavevector_of_this_cell": 2.0, "program's_estimate_of_the_k_sum's_error_in_the_conductance_percent": 0.7}, "PBEsol": {"specific_resistance_fOhm_m2": 0.618, "conductance_per_fOhm_m2": 0.8231, "perfect_crystal's_ballistic_conductance_per_fOhm_m2": 1.68, "percent_of_channels_reflected": 50.9, "percent_that_must_reflect_for_want_of_a_channel_at_the_same_wavevector_of_this_cell": 2.0, "program's_estimate_of_the_k_sum's_error_in_the_conductance_percent": 0.8}, "LAK": {"specific_resistance_fOhm_m2": 0.626, "conductance_per_fOhm_m2": 0.8221, "perfect_crystal's_ballistic_conductance_per_fOhm_m2": 1.69, "percent_of_channels_reflected": 51.5, "percent_that_must_reflect_for_want_of_a_channel_at_the_same_wavevector_of_this_cell": 3.0, "program's_estimate_of_the_k_sum's_error_in_the_conductance_percent": 0.7}}, "clean_boundary's_specific_resistance_fOhm_m2": {"r²SCAN": 0.627, "PBEsol": 0.625, "LAK": 0.633}, "added_resistance_fOhm_m2": {"r²SCAN": -0.007, "PBEsol": -0.007, "LAK": -0.007}, "added_as_percent_of_the_clean": {"r²SCAN": -1, "PBEsol": -1, "LAK": -1}, "agreement": "The change is within our margin of 3% in every method.", "in_r²SCAN": {"guest's_neighbours_within_1.25_times_its_shortest_bonds_A": {"Ru": [2.44, 2.53, 2.55, 2.57, 2.67, 2.7, 2.7, 2.71, 2.72, 2.75]}, "widening_over_the_clean_boundary_A": -0.01, "grains'_slide_from_the_start_A": 0.1, "largest_change_in_a_distance_under_3.5_A_from_the_start_A": 0.08, "guest's_Bader_charge_e": 0.0}, "notes_on_the_results": {"doubts": ["In r²SCAN and PBEsol and LAK this cell or the clean one lacks the second, refined self-consistent run, so their difference is less sure."]}}, {"guests_per_nm2": 2.26, "guests'_spacing_along_their_rows_and_between_those_A": [7.2, 6.2], "doubts": ["Some of these results are doubtful; see the notes after them."], "results": {"r²SCAN": {"specific_resistance_fOhm_m2": 0.635, "conductance_per_fOhm_m2": 0.8146, "perfect_crystal's_ballistic_conductance_per_fOhm_m2": 1.69, "percent_of_channels_reflected": 51.7, "percent_that_must_reflect_for_want_of_a_channel_at_the_same_wavevector_of_this_cell": 4.0, "program's_estimate_of_the_k_sum's_error_in_the_conductance_percent": 0.6}, "PBEsol": {"specific_resistance_fOhm_m2": 0.634, "conductance_per_fOhm_m2": 0.8126, "perfect_crystal's_ballistic_conductance_per_fOhm_m2": 1.68, "percent_of_channels_reflected": 51.5, "percent_that_must_reflect_for_want_of_a_channel_at_the_same_wavevector_of_this_cell": 4.0, "program's_estimate_of_the_k_sum's_error_in_the_conductance_percent": 0.6}, "LAK": {"specific_resistance_fOhm_m2": 0.639, "conductance_per_fOhm_m2": 0.8136, "perfect_crystal's_ballistic_conductance_per_fOhm_m2": 1.69, "percent_of_channels_reflected": 52.0, "percent_that_must_reflect_for_want_of_a_channel_at_the_same_wavevector_of_this_cell": 4.0, "program's_estimate_of_the_k_sum's_error_in_the_conductance_percent": 0.6}}, "clean_boundary's_specific_resistance_fOhm_m2": {"r²SCAN": 0.627, "PBEsol": 0.625, "LAK": 0.633}, "added_resistance_fOhm_m2": {"r²SCAN": 0.007, "PBEsol": 0.009, "LAK": 0.006}, "added_as_percent_of_the_clean": {"r²SCAN": 1, "PBEsol": 1, "LAK": 1}, "agreement": "The change is within our margin of 3% in every method.", "in_r²SCAN": {"guest's_neighbours_within_1.25_times_its_shortest_bonds_A": {"Ru": [2.42, 2.54, 2.55, 2.55, 2.7, 2.72, 2.73, 2.73, 2.73, 2.75]}, "widening_over_the_clean_boundary_A": -0.02, "grains'_slide_from_the_start_A": 0.58, "largest_change_in_a_distance_under_3.5_A_from_the_start_A": 0.63, "guest's_Bader_charge_e": 0.0}, "notes_on_the_results": {"doubts": ["From its start at the searched site the grains slid by 0.6 Å, and neighbours' distances changed by up to 0.6 Å. So the boundary has changed its form, and the added resistance includes that.", "In r²SCAN and PBEsol and LAK this cell or the clean one lacks the second, refined self-consistent run, so their difference is less sure."]}}], "the_boundary": {"about": "In r²SCAN, for the clean boundary in the periodic bicrystal. A bond joins atoms within 3.24 Å. An atom is disturbed if its neighbours lie, as a root mean square, over a tenth of the shortest bond from their places in either grain.", "lattice_constants_A": [2.704, 2.704, 4.262], "energy_J_m2": 1.159, "excess_volume_A3_per_A2": 0.14, "repeat's_area_A2": 44.3, "the_boundary's_plane_is": "no mirror or glide plane", "disturbed_atoms_per_nm2": 31.6, "net_bonds_missing_per_nm2": 6.8, "shortest_distances_A": {"bicrystal": {"Ru–Ru": 2.48}, "bulk": {"Ru–Ru": 2.64}}}, "structure_at_2.26_guests_per_nm2": {"guest's_place_among_the_atoms_between_counted_from_0": 21, "repeat_in_the_plane_A": [[6.1959, -3.5772, 0.0], [6.1959, 3.5772, 0.0]], "lower_crystal": {"fills_the_heights_below_A": 4.334, "vectors_A": [[2.6554, -0.511, 0.0], [-0.8851, 2.5551, 0.0], [0.0, 0.0, 4.2623]], "atoms_A": [["Ru", -3.449, 4.896, 5.4], ["Ru", -2.269, 3.874, 7.531]]}, "atoms_between_A": [["Ru", 2.748, 1.321, 5.415], ["Ru", 8.057, 0.3, 5.408], ["Ru", 7.173, 2.853, 5.402], ["Ru", 6.289, -1.745, 5.408], ["Ru", 5.403, 0.809, 5.402], ["Ru", 10.714, -0.212, 5.411], ["Ru", 3.631, -1.235, 5.404], ["Ru", 9.239, -0.716, 7.545], ["Ru", 7.472, -2.773, 7.549], ["Ru", 4.814, -2.255, 7.545], ["Ru", 5.697, 2.34, 7.543], ["Ru", 6.577, -0.211, 7.549], ["Ru", 8.357, 1.835, 7.556], ["Ru", 3.926, 0.301, 7.553], ["Ru", 6.301, -1.747, 9.64], ["Ru", 8.036, 0.309, 9.65], ["Ru", 5.403, 0.808, 9.659], ["Ru", 10.72, -0.216, 9.664], ["Ru", 7.169, 2.845, 9.663], ["Ru", 3.638, -1.23, 9.679], ["Ru", 2.75, 1.338, 9.676], ["Ni", 5.697, 2.321, 11.674], ["Ru", 4.833, -2.255, 11.731], ["Ru", 9.231, -0.668, 11.737], ["Ru", 7.504, -2.792, 11.761], ["Ru", 3.859, 0.276, 11.789], ["Ru", 6.562, -0.231, 11.79], ["Ru", 8.384, 1.856, 11.801], ["Ru", 2.29, -0.36, 14.033], ["Ru", 6.675, -1.867, 14.026], ["Ru", 7.586, 0.6, 14.044], ["Ru", 5.831, 2.697, 14.061], ["Ru", 5.005, 0.108, 14.064], ["Ru", 10.2, 1.12, 14.083], ["Ru", 9.356, -1.455, 14.088], ["Ru", 10.542, -0.398, 16.135], ["Ru", 6.129, 1.152, 16.14], ["Ru", 7.885, -0.909, 16.15], ["Ru", 0.811, 0.126, 16.151], ["Ru", 5.22, -1.415, 16.154], ["Ru", 3.464, 0.615, 16.184], ["Ru", 8.764, 1.665, 16.187], ["Ru", 7.591, 0.63, 18.276], ["Ru", 2.277, -0.388, 18.284], ["Ru", 6.703, -1.924, 18.273], ["Ru", 10.243, 1.14, 18.284], ["Ru", 4.945, 0.123, 18.282], ["Ru", 9.364, -1.416, 18.286], ["Ru", 5.823, 2.68, 18.288], ["Ru", 10.542, -0.388, 20.412], ["Ru", 8.771, 1.654, 20.427], ["Ru", 0.806, 0.123, 20.422], ["Ru", 5.233, -1.411, 20.42], ["Ru", 3.46, 0.633, 20.423], ["Ru", 7.886, -0.9, 20.421], ["Ru", 6.117, 1.143, 20.418]], "upper_crystal": {"fills_the_heights_above_A": 21.486, "vectors_A": [[2.6554, 0.511, 0.0], [-1.7702, 2.0441, 0.0], [0.0, 0.0, 4.2623]], "atoms_A": [["Ru", -1.849, 6.767, 16.158], ["Ru", -0.374, 6.256, 18.289]]}}, "run_times": ["r²SCAN relaxation between two leads, in our DFT code (105 atoms): 12 s on one H200.", "r²SCAN relaxation of a bicrystal and its third vector, in our DFT code, 4 runs (84 to 252 atoms): 11 to 36 s each on one H100.", "r²SCAN relaxation between two leads, in our DFT code, 2 runs (105 to 315 atoms): 18 to 52 s each on one H100.", "r²SCAN transmission in our DFT code, 2 runs (161 to 483 atoms): 234 to 1,909 s each on one H100.", "PBEsol transmission in our DFT code, 2 runs (161 to 483 atoms): 231 to 949 s each on one H100.", "LAK transmission in our DFT code, 3 runs (161 to 483 atoms): 118 to 2,955 s each on one H100.", "r²SCAN transmission in our DFT code (161 atoms): 2,301 s on 32 vCPUs (Intel Xeon).", "PBEsol transmission in our DFT code (161 atoms): 869 s on 32 vCPUs (AMD EPYC)."]}